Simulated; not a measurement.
{"formula": "V4Co2Ir3", "space_group": "C2/m", "property": "altermagnetism and spin splitting", "method": {"name": "r²SCAN", "program": "dft", "known_error": "Its classing of a given order agreed with a second analysis for all 137 antiferromagnets in our tests, so it is as sure as the calculated order and structure."}, "notes": ["The values leave out spin–orbit coupling.", "The remaining notes are on the crystal's structure and ground state.", "r²SCAN puts the magnetic metals Cr, Fe and Co too low in energy beside many of their compounds, so one that has been made can seem unstable, most of all where that element is among its competing phases.", "r²SCAN can give a metal moments that are too large, or that the real one lacks, and can choose the wrong order."], "structure": {"cell": {"a": 8.303, "b": 3.75, "c": 7.812, "beta": 106.14}, "sites": [["V", "4i", 0.0133, 0, 0.3347], ["V", "4i", 0.3331, 0, 0.1101], ["Co", "4i", 0.3357, 0, 0.7763], ["Ir", "2a", 0, 0, 0], ["Ir", "4i", 0.3329, 0, 0.4364]], "relaxed_in": "r²SCAN", "starting_structure": "a calculated one from the Alexandria database"}, "values": {"is_altermagnet": false, "largest_spin_moment_within_a_sphere_μB": 1.18}, "ground_state": {"method": "r²SCAN", "program": "dft", "energy_above_hull_meV_per_atom": 140, "magnetic_order": "antiferromagnetic"}, "notes_on_the_results": {"notes": ["In the calculated order, spins are parallel out to 3.75 Å, and opposed in all of the Co–Co pairs at 3.79 Å and in all at 4.53 Å. The real crystal's pattern can be another.", "It isn't an altermagnet, since a translation takes one spin's atoms to the other's, which makes the two spins' bands the same at every k-point. None of the orders that were searched is one."]}}